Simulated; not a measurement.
{"formula": "Sc3Cu3Sb4", "space_group": "I-43d", "property": "Bader charges", "method": {"name": "r²SCAN, with Bader's analysis of the density", "program": "our DFT code", "known_error": "In our tests on over 100 crystals, our DFT code's and VASP's mean charges of an element differed by 0.01 e in the median, and by about 0.3 e at most, in perchlorates, where our DFT code's match a calculation with all the electrons."}, "notes": ["A Bader charge is not an oxidation state: in a salt it's usually smaller, and in an alloy it also counts how the atoms share the space.", "Our own script averages the atoms' charges, and gives any maximum of the density on a bond between two like atoms of a non-metal or metalloid to those atoms.", "The values leave out spin–orbit coupling."], "caution": "The crystal's structure or ground state is in some doubt; see the notes after the results.", "values": {"mean_charges_e": {"Sc": 1.59, "Cu": -0.57, "Sb": -0.77}, "mean_basin_volumes_Å3": {"Sc": 12.2, "Cu": 16.1, "Sb": 28.8}}, "structure": {"cell": {"a": 9.282}, "sites": [["Sc", "12a", 0.375, 0, 0.25], ["Cu", "12b", 0.875, 0, 0.25], ["Sb", "16c", 0.0791, 0.0791, 0.0791]], "relaxed_in": "r²SCAN", "starting_structure": "a calculated one from the Alexandria database"}, "ground_state": {"method": "r²SCAN", "program": "our DFT code", "energy_above_hull_meV_per_atom": 50, "magnetic_order": "none"}, "notes_on_the_results": {"notes": ["The remaining notes are on the crystal's structure and ground state.", "The ground state's band edges weren't searched for again with spin–orbit coupling, so its gap with that may be too wide.", "In r²SCAN, a gap as narrow as this crystal's is often half the real one, or less."]}, "run_times": {"this_property": ["Our DFT code, r²SCAN single point with Bader charges (20 atoms, 5×5×5 k-mesh): 37 s on 4 vCPUs (AMD EPYC)."]}}